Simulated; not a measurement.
{"formula": "Sc11Ir4", "space_group": "Fm-3m", "property": "plasma frequency and Fermi velocity", "method": {"name": "r²SCAN", "program": "The DFT code and BoltzTraP2 26.3.1", "known_error": "In our tests on 28 metals, its plasma frequencies missed the measured ones by 13% in the median and were mostly too high, most of all in the magnets Fe and FeSn, at 1.7 and 2.6 times the measured."}, "notes": ["BoltzTraP2 interpolated the bands from 45 irreducible k-points. The sums over the Fermi surface are at 300 K, without spin–orbit coupling. The plasma frequency is Drude's, unscreened. All electrons are taken to have one mean free path λ, which isn't calculated. Correlations that make electrons heavier are left out."], "values": {"plasma_frequency_eV": 1.54, "rms_fermi_velocity_1e5_m_per_s": 1.46, "resistivity_times_mean_free_path_1e-16_ohm_m2": 33.3}, "structure": {"cell": {"a": 13.35}, "sites": [["Sc", "24e", 0.1978, 0, 0], ["Sc", "32f", 0.1566, 0.1566, 0.1566], ["Sc", "32f", 0.3827, 0.3827, 0.3827], ["Ir", "4a", 0, 0, 0], ["Ir", "4b", 0.5, 0.5, 0.5], ["Ir", "24d", 0, 0.25, 0.25]], "relaxed_in": "r²SCAN", "starting_structure": "a measured one from the Crystallography Open Database"}, "ground_state": {"method": "r²SCAN", "program": "dft", "energy_above_hull_meV_per_atom": 0, "magnetic_order": "none"}, "notes_on_the_results": {"notes": ["On their own k-mesh, these sums have 0.85 states per eV and atom at the Fermi level."]}, "run_times": {"this_property": ["r²SCAN single point with band energies, 7 runs (30 atoms, 5×5×5 k-mesh): from 16 s (bands at 10 k-points) to 76 s (bands at 160 k-points) on 16 vCPUs (AMD EPYC), summing to 5.7 min.", "BoltzTraP2, band interpolation and Boltzmann transport, 3 runs (30 atoms): from 3 s (11 bands, 10 irreducible k-points) to 3 s (13 bands, 45 irreducible k-points) on 4 vCPUs (Intel Xeon), summing to 9 s.", "Together these used 92 vCPU-minutes."]}}